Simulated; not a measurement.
{"title": "A matched pair for the selective deposition of Ru: Ru(EtCp)₂, with BuSH as the inhibitor, on oxidised Ru and on SiOCH", "precursor": "Ru(EtCp)₂ [bis(ethylcyclopentadienyl)ruthenium]", "inhibitor": "BuSH [butanethiol]", "co-reactant": "H₂ [hydrogen]", "series": ["Selective deposition: Ru(EtCp)₂ [bis(ethylcyclopentadienyl)ruthenium], after BuSH [butanethiol], on two surfaces. The first is each member in turn, and the second is methylated amorphous SiO₂ (a model of SiOCH), with 2.8 Si–CH₃ and 1.4 OH per nm²", "Selective deposition: Ru(EtCp)₂ [bis(ethylcyclopentadienyl)ruthenium], after each inhibitor, on two surfaces. The first is a disordered RuO₂ layer on Ru(0001), with 3.8 OH per nm² (a model of ruthenium's native oxide), and the second is methylated amorphous SiO₂ (a model of SiOCH), with 2.8 Si–CH₃ and 1.4 OH per nm²"], "method": "Plane-wave PAW DFT, on periodic slabs. Learned potentials quenched any glass and proposed the poses and paths, and r²SCAN+rVV10 refined the lowest, so it gives the structures, bond lengths and charges. The other functionals' energies are single points on those structures, with hybrids only where the slab has a gap. A lower pose or path may exist, and only a few sorts of first reaction were searched. On a layer those were up to three sorts at what is left of the surface, and one attack on the inhibitor.", "known_errors": "Such calculations failed our test of whether they predict a measured selectivity. A kinetic rule, which we fixed beforehand, turned their energies into a call of growth on one surface, on the other, or with no selectivity. It was right for 22 of 50 published cases (44%), where always saying “no selectivity” is right for 25. Of the 25 selective cases it got 6 and had 3 backwards, and it called 9 of the other 25 selective. Where all the functionals agreed it was right for 19 of 38. On 24 further cases it got 11, as does that same guess. This tests the slabs, the energies and that rule together, and says nothing of any one energy's accuracy. The simpler comparisons of rates that are given here weren't tested themselves, and neither they nor the methods' agreement should be read as a forecast of whether or where a film grows. Each surface is one small, ideal patch, which is taken to stay as it is. A rate is that of the most reactive site that was found, however scarce, so a face with few such sites can seem as reactive as one with many. Steps, grain boundaries, dirt, later reactions, the precursor's decomposition in the gas and the growth of nuclei are left out, so a ratio of first steps' rates isn't a film's selectivity. This method's transition states missed our check against measurements: r²SCAN+rVV10 put 18 of 19, mostly of small molecules on silicon and metals, lower against the gas than experiments do, and was off by 0.38 eV on average (76% of their mean size, or 3.7 decades in a rate at 250 °C), and rev-vdW-DF2 by 0.30 eV (59%). A second check judged r²SCAN+rVV10's mean errors by pass marks that we fixed beforehand. Its measurements are mostly of small molecules, and its desorptions mostly of weakly bound ones, near 200 K. The 55 free-energy barriers to desorption from metals were 22% off, mostly too high, which passes, but is no better than guessing one value for all (rev-vdW-DF2 was 30% off, mostly too low, and misses). Without Au and Ag r²SCAN+rVV10's error is 32%, which would miss. The 31 on bare oxides and graphite were 18% off, which passes (rev-vdW-DF2 was 29% off, and misses). The 20 prefactors of desorption were 1.5 decades off, mostly too high, which only just passes, but is no better than guessing one value for all. The 16 free-energy barriers to a first reaction on metals were 26% off, mostly too low, which misses (rev-vdW-DF2 was 26% off, mostly too low, and misses). The 14 free-energy barriers to a layer's decomposition on metals were 51% off, mostly too high, which misses, and is no better than guessing one value for all (rev-vdW-DF2 was 50% off, and misses). The worst was four times too high, in a perfect layer that left its fragments no free site, and 3 more layers gave no value. The 10 chances that a precursor reacts at a collision were 4.2 decades off, too high in 8, which misses, and is no better than guessing one value for all (rev-vdW-DF2 was 4.0 decades off, too high in 8, and misses). About half of those references are our estimates from the dose that saturates a face, whereas the calculation is for its best site. The 12 chances that H₂ or CH₄ reacts at a collision with a metal were 1.6 decades off, too high in 12, which passes (rev-vdW-DF2 was 1.0 decades off, too high in 10, and passes). The 43 full layers' densities were 27% off, which misses. On metals the outcome was right for 42 of 43 molecules that react on heating, and 18 of 27 that leave whole, which misses. Another 5 of its slowest cases hadn't ended. No rate was checked for a precursor of Mo, Ru or Hf, on a native oxide, or for any precursor on a layer. The SiOCH slab may not be in its lowest form. ", "definitions": "Energies are electronic ones, in eV, with no zero-point term. A binding energy, a top and a reaction energy count from the surface and the molecule apart, and are negative where they lie lower. A reaction's top is its highest saddle, or what stands in for one, and its products may lie higher still. Its barrier is that top above the whole molecule's bound state, as it's given. No barrier was searched between that state and the gas or a path's start, so the desorption barrier is taken as the binding's size. A reaction's values are those of the site where its path was followed, and its product may lie lower at another. A table of the fastest reaction's rates takes each method's own fastest at each temperature. But on a layer each reaction's way in from the gas was followed too, and gives the top where it's the harder step. A layer's loss counts from the intact layer, with any co-reactant apart. It's that of one of the better-held molecules, so a weaker one may go sooner, and the last ones later. A method that has no value for it is given r²SCAN+rVV10's in the fates. Those and the uptakes are a freshly dosed layer's, before any co-reactant. A star marks what is bound to the surface, and ·H a molecule or ligand that has taken up a hydrogen.", "rates": {"about": "Rates are by transition-state theory, from each named method's energies on r²SCAN+rVV10's structures, with a value for each temperature. The spread is the range of the methods' logarithms. rev-vdW-DF2 and optB88-vdW are close kin, so their agreement shows little. Gases are ideal, with their translation, rigid rotation, symmetry number and spin. Calculated vibrations are r²SCAN+rVV10's harmonic ones, of the whole molecule and of the surface's light atoms that it engages. A small imaginary one counts as real, and any under 50 cm⁻¹ is raised to that. Estimated vibrations come from a rule of ours, which turns a gas's rigid motions into soft vibrations and is fitted to calculated ones, so their prefactors are only typical ones. On 919 calculated states, most of them outside that fit, it misses the free energy's thermal part by 12% on average (about 13-fold in a rate at 280 °C), and by far more with bulky ligands, so it's shifted to match a like calculated state where there is one. For a bulky precursor that is bonded or reacting on an insulator's layer, that shift instead comes from fits of ours to how tightly its structure is held, made on about 4,000 calculated states. With each face left out in turn, they miss those states' thermal part by 5% on average (about threefold in a rate at 250 °C). They're less sure in the most crowded states, and at a top that is no saddle. On a conductor's layer the same fits are used, and are less sure, since they were made on insulators. They're corrected there by half of their mean miss on the clean face, for that precursor or else for others. Every site is taken to cover 0.2 nm², to match the calculated one, to ignore its neighbours and to trap each molecule that strikes it while it's empty. Desorption follows from that by detailed balance. “At once” marks a constant over kT/h, about 10¹³ s⁻¹, where this theory fails and no spread is given. A reaction's rate is how fast an unreacted site is converted for good, if that were its only reaction. A product can fall back until its by-product leaves, or until a further step uses it up, which is assumed to take a second. Only the time that a site spends unreacted is counted, so a rate can exceed that step's. A layer's group that leaves as a molecule counts as lost only once it's in the gas. The rate includes the wait for a molecule, so it can't exceed the collisions, and methods that all reach that limit may still differ on the barrier. Tunnelling, other conformers and a weakly bound molecule's free gliding are left out, so the spread isn't the whole error. These are single steps on an ideal face, and not rates of growth.", "celsius": [150, 250, 350], "pressures_Pa": {"precursor": 10, "inhibitor": 100, "co-reactant": 100}}, "surfaces": {"oxidised Ru": {"is": "a disordered RuO₂ layer on Ru(0001), with 3.8 OH per nm² (a model of ruthenium's native oxide)", "note": "This is one patch of 1.6 nm², whose sites differ from each other and from other patches', and it has many forms of much the same energy. Its thickness and oxygen content were set, and not calculated. In r²SCAN+rVV10 some of its Ru have weak moments, which weren't checked against a measurement.", "work_function_eV": {"r²SCAN+rVV10": 5.54}}, "SiOCH": {"is": "methylated amorphous SiO₂ (a model of SiOCH), with 2.8 Si–CH₃ and 1.4 OH per nm²", "note": "This is one patch of 1.5 nm² of one glass, whose sites differ from each other and from other patches'. It has strained small rings, and hollows about 5 Å deep. Its methyls are all on top, where a real low-k film also has them inside, and often pores.", "slab's_band_edges_from_the_vacuum_eV": {"r²SCAN+rVV10": {"highest_filled": -7.73, "lowest_empty": -1.43}, "HSE06-D3(BJ)": {"highest_filled": -8.57, "lowest_empty": -1.24}}}}, "precursor_on_the_clean_surfaces": {"SiOCH": {"cell": "1.45 nm², 109 atoms before the gas, 1×1 k-points and 540 eV", "whole_molecule": {"shortest_distances_Å": {"its C to the face's H": 2.1}, "bader_charge_of_the_bound_molecule_e": 0.03, "binding_energy_eV": {"r²SCAN+rVV10": -0.84, "rev-vdW-DF2": -0.77, "optB88-vdW": -1.1, "HSE06-D3(BJ)": -0.97, "ωB97M-V": -0.9, "spread": "0.33 eV (39%)"}, "vibrations": "calculated", "desorption": {"log10_prefactor_per_second_at_250_C": 17.3, "log10_rate_constant_per_second": {"r²SCAN+rVV10": [8.6, 10.3, 11.4], "rev-vdW-DF2": [9.3, 10.9, 11.9], "optB88-vdW": [5.5, 7.8, 9.3], "HSE06-D3(BJ)": [7.0, 9.0, 10.3], "ωB97M-V": [7.8, 9.6, 10.8], "spread": [3.8, 2.6]}}}, "fastest_reaction_by_r²SCAN+rVV10_at_250_C": {"equation": "O–H* + Ru(EtCp)₂ → O–Ru(EtCp)* + EtCpH", "doubts": ["Some of these results are doubtful; see the notes after them."], "sort": "exchange of its EtCp with the face's O–H", "lengths_at_its_top_Å": {"O–H, parting": 1.24, "H–C, forming": 1.35, "Ru–O, forming": 2.17}, "desorption_barrier_of_the_by_product_eV": {"r²SCAN+rVV10": 1.73, "rev-vdW-DF2": 1.62, "optB88-vdW": 1.71, "HSE06-D3(BJ)": 1.57, "ωB97M-V": 1.57, "spread": "0.16 eV (9%)"}, "vibrations": "calculated", "log10_prefactor_per_second_at_250_C": 12.2, "notes_on_the_results": {"doubts": ["A stretch of its way has no located saddle, and a higher one may lie there."]}}}}, "inhibitor_on_the_clean_surfaces": {"oxidised Ru": {"whole_molecule": {"shortest_distances_Å": {"its S to the face's Ru": 2.47, "its H to the face's O": 1.93, "its S to the face's H": 2.46}, "bader_charge_of_the_bound_molecule_e": 0.3, "binding_energy_eV": {"r²SCAN+rVV10": -1.75, "rev-vdW-DF2": -1.49, "optB88-vdW": -1.65, "spread": "0.26 eV (15%)"}, "vibrations": "calculated", "desorption": {"log10_prefactor_per_second_at_250_C": 18.8, "log10_rate_constant_per_second": {"r²SCAN+rVV10": [-0.8, 3.0, 5.5], "rev-vdW-DF2": [2.4, 5.5, 7.6], "optB88-vdW": [0.4, 3.9, 6.3], "spread": [3.2, 2.5, 2.1]}}}, "fastest_reaction_by_r²SCAN+rVV10_at_250_C": {"equation": "OH* + BuSH → SBu* + H₂O", "sort": "condensation of its S–H with the face's O–H group", "lengths_at_its_top_Å": {"S–H, parting": 1.46, "H–O, forming": 1.47, "Ru–S, forming": 2.61}, "desorption_barrier_of_the_by_product_eV": {"r²SCAN+rVV10": 1.09, "rev-vdW-DF2": 1.03, "optB88-vdW": 1.05, "spread": "0.06 eV (6%)"}, "vibrations": "calculated", "log10_prefactor_per_second_at_250_C": 12.9}, "other_reactions": [{"equation": "BuSH → SBu* + H*, by S–H scission", "r²SCAN+rVV10": {"reaction_energy_eV": -1.66}, "notes_on_the_results": {"doubts": ["At 250 °C its product mostly falls back."]}}]}, "SiOCH": {"cell": "1.45 nm², 109 atoms before the gas, 1×1 k-points and 540 eV", "whole_molecule": {"shortest_distances_Å": {"its S to the face's H": 2.22, "its H to the face's O": 2.27}, "bader_charge_of_the_bound_molecule_e": 0.06, "binding_energy_eV": {"r²SCAN+rVV10": -0.76, "rev-vdW-DF2": -0.75, "optB88-vdW": -0.96, "HSE06-D3(BJ)": -0.87, "ωB97M-V": -0.77, "spread": "0.21 eV (28%)"}, "vibrations": "calculated", "desorption": {"log10_prefactor_per_second_at_250_C": 16.9, "log10_rate_constant_per_second": {"r²SCAN+rVV10": [9.3, 10.8, 11.7], "rev-vdW-DF2": [9.4, 10.8, 11.8], "optB88-vdW": [6.8, 8.8, 10.1], "HSE06-D3(BJ)": [7.9, 9.6, 10.8], "ωB97M-V": [9.1, 10.6, 11.6], "spread": [2.6, 2.0, 1.7]}}}, "fastest_reaction_by_r²SCAN+rVV10_at_250_C": {"equation": "OH* + BuSH → SBu* + H₂O", "sort": "condensation of its S–H with the face's O–H group", "lengths_at_its_top_Å": {"S–H, parting": 1.76, "Si–O, parting": 1.8, "H–O, forming": 1.11, "Si–S, forming": 2.4}, "desorption_barrier_of_the_by_product_eV": {"r²SCAN+rVV10": 0.32, "rev-vdW-DF2": 0.26, "optB88-vdW": 0.31, "HSE06-D3(BJ)": 0.26, "ωB97M-V": 0.28, "spread": "0.06 eV (19%)"}, "vibrations": "calculated and estimated", "log10_prefactor_per_second_at_250_C": 11.5}, "other_reactions": [{"equation": "BuSH → SBu* + H*, by S–H scission, opening one of the face's Si–O bonds", "r²SCAN+rVV10": {"reaction_energy_eV": -0.4}, "notes_on_the_results": {"doubts": ["At 250 °C its product mostly falls back."]}}]}}, "inhibitor_layers": {"oxidised Ru": {"form": "a layer of C₄H₉S from BuSH, held by S–Ru bonds, in place of some of the face's OH (BuSH + OH* → C₄H₉S* + H₂O)", "doubts": ["Some of these results are doubtful; see the notes after them."], "molecules_in_the_cell": 6, "molecules_per_nm2": 3.8, "height_Å": 4.7, "bonds_to_the_face": {"S–Ru": {"for_each_molecule": 2.0, "mean_Å": 2.36}}, "share_of_the_face_hidden_from_above": 0.94, "widest_opening_from_above_Å": 1.3, "widest_opening_with_one_missing_Å": 3.0, "energy_of_adding_the_first_eV": {"r²SCAN+rVV10": -1.6, "rev-vdW-DF2": -1.51, "optB88-vdW": -1.59, "spread": "0.09 eV (6%)"}, "loss_by_heat": {"equation": "C₄H₉S* → C₄H₈ + S* + H*", "doubts": ["Some of these results are doubtful; see the notes after them."], "reaction_energy_with_the_by_product_in_the_gas_eV": {"r²SCAN+rVV10": 1.65, "rev-vdW-DF2": 1.57, "optB88-vdW": 1.73, "spread": "0.16 eV (10%)"}, "vibrations": "calculated", "log10_rate_per_molecule_per_second": {"r²SCAN+rVV10": [-4.0, -0.7, 1.5], "rev-vdW-DF2": [-4.9, -1.4, 0.9], "optB88-vdW": [-4.5, -1.1, 1.2], "spread": [0.9, 0.7, 0.6]}, "notes_on_the_results": {"doubts": ["The layer is crowded, in that its weakest molecule gains 0.7 eV less than a lone one in r²SCAN+rVV10. Any one molecule's loss can relieve that, so a fast loss may only thin the layer."]}}, "loss_by_H₂": {"equation": "C₄H₉S* + H₂ → BuSH + H*", "doubts": ["Some of these results are doubtful; see the notes after them."], "reaction_energy_with_the_by_product_in_the_gas_eV": {"r²SCAN+rVV10": 1.58, "rev-vdW-DF2": 1.67, "optB88-vdW": 1.85, "spread": "0.27 eV (17%)"}, "the_same_with_the_product_settled_to_a_lower_form_which_the_rates_do_not_use_eV": {"r²SCAN+rVV10": 1.27, "rev-vdW-DF2": 1.28, "optB88-vdW": 1.49, "spread": "0.22 eV (17%)"}, "vibrations": "calculated", "notes_on_the_results": {"doubts": ["Bonds other than its own changed too, and the energies include that.", "The layer is crowded, in that its weakest molecule gains 0.7 eV less than a lone one in r²SCAN+rVV10. Any one molecule's loss can relieve that, so a fast loss may only thin the layer.", "This is of H₂'s binding. The single point of the bound molecule has a force of 0.12 eV/Å, where the run that made its structure had 0.01."]}}, "notes_on_the_results": {"doubts": ["The program warned of the cell with 4 molecules (changed order).", "The program warned of the cell with 5 molecules (changed order).", "The program warned of the cell with 6 molecules (changed order, unconfirmed state)."]}}, "SiOCH": {"no_layer": "No layer was built, since by r²SCAN+rVV10 the whole molecule leaves within a second even at 100 °C, and no reaction that was found would leave a lasting product within an hour at 1 kPa and up to 400 °C."}}, "precursor_on_a_full_layer": {"oxidised Ru": {"note": "These take the layer as given, though r²SCAN+rVV10 doesn't show it to stay at 350 °C.", "not_searched": ["The layer leaves no site for exchange of its EtCp with the face's O–H.", "The clean face's reaction Ru(EtCp)₂ → Ru(EtCp)* + EtCp* wasn't searched here.", "The products of scission of one of its C–H bonds didn't keep their bonds as DFT relaxed them."], "whole_molecule": {"shortest_distances_Å": {"its H to an inhibitor's S": 2.83}, "height_of_its_Ru_above_the_undisturbed_layer's_highest_heavy_atom_Å": 0.2, "bader_charge_of_the_bound_molecule_e": 0.0, "binding_energy_eV": {"r²SCAN+rVV10": -0.73, "rev-vdW-DF2": -0.6, "optB88-vdW": -0.9, "spread": "0.30 eV (41%)"}, "vibrations": "estimated", "desorption": {"log10_prefactor_per_second_at_250_C": 18.2, "log10_rate_constant_per_second": {"r²SCAN+rVV10": [10.9, 12.3, "at once"], "rev-vdW-DF2": [12.4, "at once", "at once"], "optB88-vdW": [8.8, 10.7, 11.9], "spread": [3.6, null, null]}}}, "fastest_reaction_by_r²SCAN+rVV10_at_250_C": {"equation": "[C₄H₉S]* + Ru(EtCp)₂ → EtCp* + [C₄H₉S]Ru(EtCp), where the inhibitor's group is in square brackets", "doubts": ["Some of these results are doubtful; see the notes after them."], "sort": "an attack at the S that anchors the inhibitor, with a ligand going to the face's Ru", "reaction_energy_with_the_by_product_in_the_gas_eV": {"r²SCAN+rVV10": 3.39, "rev-vdW-DF2": 3.3, "optB88-vdW": 3.3, "spread": "0.09 eV (3%)"}, "vibrations": "estimated", "notes_on_the_results": {"doubts": ["Its energy rises all the way to its products, with no transition state.", "In the learned potential its products didn't keep the equation's bonds while they lay together on the surface, so only their energy apart is given.", "Other bonds changed too, or an inhibitor was pushed up, and the energies include that."]}}}}, "precursor_on_a_layer_with_one_molecule_missing": {"oxidised Ru": {"note": "These take the layer as given, though r²SCAN+rVV10 doesn't show it to stay at 350 °C.", "not_searched": ["The clean face's reaction Ru(EtCp)₂ → Ru(EtCp)* + EtCp* wasn't searched here."], "whole_molecule": {"shortest_distances_Å": {"its H to an inhibitor's H": 2.05}, "height_of_its_Ru_above_the_undisturbed_layer's_highest_heavy_atom_Å": 0.2, "bader_charge_of_the_bound_molecule_e": 0.02, "binding_energy_eV": {"r²SCAN+rVV10": -0.91, "rev-vdW-DF2": -0.82, "optB88-vdW": -1.15, "spread": "0.33 eV (36%)"}, "vibrations": "estimated", "desorption": {"log10_prefactor_per_second_at_250_C": 18.2, "log10_rate_constant_per_second": {"r²SCAN+rVV10": [8.7, 10.5, 11.8], "rev-vdW-DF2": [9.8, 11.4, 12.5], "optB88-vdW": [5.9, 8.2, 9.8], "spread": [3.9, 3.2, 2.7]}}}, "other_reactions": [{"equation": "O–H* + Ru(EtCp)₂ → O–Ru(EtCp)* + EtCpH", "doubts": ["Some of these results are doubtful; see the notes after them."], "r²SCAN+rVV10": {"reaction_energy_with_the_by_product_in_the_gas_eV": 1.76}, "notes_on_the_results": {"doubts": ["Its saddle wasn't followed down to the reactants and the products.", "The search met a form of the layer that lies 0.21 eV below the one that it was given, and its energies count from that.", "Other bonds changed too, or an inhibitor was pushed up, and the energies include that."]}}, {"equation": "Ru(EtCp)₂ → C₁₄H₁₇Ru* + H*, by C–H scission", "doubts": ["Some of these results are doubtful; see the notes after them."], "r²SCAN+rVV10": {"reaction_energy_eV": 0.97}, "notes_on_the_results": {"doubts": ["At 250 °C its product mostly falls back.", "Its saddle wasn't followed down to the reactants and the products.", "The search met a form of the layer that lies 0.21 eV below the one that it was given, and its energies count from that.", "Other bonds changed too, or an inhibitor was pushed up, and the energies include that."]}}], "notes_on_the_results": {"doubts": ["The search met a form of the layer that lies 0.21 eV below the one that it was given, and its energies count from that."]}}}, "comparison": {"about": "These are calculated steps on ideal slabs, and no forecast of whether or where a film grows, even where the methods agree. A rule that we built on such steps called 22 of 50 published cases of selective deposition rightly (44%), where always saying “no selectivity” gets 25. What follows comes from the same states as the rates above. The precursor's uptake is how often an empty site gains it for at least a second. Where the bound molecule stays that long, every collision is assumed to count, less any that a calculated saddle before that state turns back. Otherwise it's the collisions times the chance of its likeliest reaction that leaves its central atom there. It has a range where a product can fall back or carry that atom off, or where the whole molecule, if it ignored its neighbours, would fill most sites but leaves within a second, as the further step that uses that state up takes a second or no time. Where r²SCAN+rVV10 has a by-product leave within that second, its calculated exit is the further step, and gives no range. By our own criterion the inhibitor stays where a lone molecule takes the layer's form within 100 s at 100 Pa, and then can't return to the gas within a second. A form that loses an H to a metal, or an acidic one to a bare metallic nitride's N or a metal's adsorbed O (whose hop to the metal is assumed), stays instead unless it's over 0.2 eV uphill in free energy, with that H adsorbed or gone as H₂ at 0.1 Pa, and always where we lack the H's energy. The layer is then taken to be complete, unless heat removes one of its molecules, or takes one over the top of a scission on a metal (other than a β hydrogen's), within a second, which may only thin it, and the precursor then has no rate. Nor has it where a form that wouldn't last crosses such a top, or loses one of two fragments other than H, sooner than it returns to the gas. Otherwise, where no form stays the surface is taken to be clean, though a few molecules may still break there, and where only another form does, whose layer wasn't calculated, the precursor has no rate. A layer is full by our own cut-off on what a further molecule gains, and a missing molecule's site is as it was before the inhibitor came. Further bonds, cross-links and reactions of a molecule's leftover ligands are left out, and only a few sorts of loss were searched. A form that has given off a by-product is assumed not to return, though on a hydroxylated oxide it might, by taking a neighbouring OH's proton.", "the_inhibitor's_fate": {"oxidised Ru": {"r²SCAN+rVV10": ["stays", "stays", "thins or decomposes"], "rev-vdW-DF2": ["stays", "may decompose", "thins or decomposes"], "optB88-vdW": ["stays", "may decompose", "thins or decomposes"]}, "SiOCH": {"r²SCAN+rVV10": ["reacts too slowly to stay", "reacts too slowly to stay", "reacts too slowly to stay"], "rev-vdW-DF2": ["reacts too slowly to stay", "reacts too slowly to stay", "reacts too slowly to stay"], "optB88-vdW": ["reacts too slowly to stay", "reacts too slowly to stay", "reacts too slowly to stay"], "HSE06-D3(BJ)": ["reacts too slowly to stay", "reacts too slowly to stay", "reacts too slowly to stay"], "ωB97M-V": ["reacts too slowly to stay", "reacts too slowly to stay", "reacts too slowly to stay"]}}, "log10_of_the_precursor's_uptake_on_oxidised Ru_over_that_on_SiOCH": {"without the inhibitor": {"r²SCAN+rVV10": ["18.7 to 22.7", 17.6, "12.0 to 14.4"], "rev-vdW-DF2": ["16.8 to 19.8", "13.3 to 15.1", "8.3 to 12.0"], "optB88-vdW": ["14.4 to 18.1", 13.7, "8.6 to 11.9"], "spread": [4.6, 4.3]}}, "at_250_C": {"the inhibitor": "By r²SCAN+rVV10, on oxidised Ru the inhibitor stays, and on SiOCH it reacts too slowly to stay. On oxidised Ru heat removes a better-held molecule of the layer in about 10^1 s (C₄H₉S* → C₄H₈ + S* + H*, +1.6 eV), which may only thin it, as it's crowded. What that leaves can differ from the calculated gap. By rev-vdW-DF2 and optB88-vdW, on oxidised Ru it may decompose.", "without the inhibitor": "By r²SCAN+rVV10, on oxidised Ru the precursor is taken up by reacting (Ru(EtCp)₂ → C₁₄H₁₇Ru* + H*, by C–H scission), at very roughly 10^3 s⁻¹. On oxidised Ru the top is approximate, so the rate is rough. On SiOCH the precursor is taken up by reacting (O–H* + Ru(EtCp)₂ → O–Ru(EtCp)* + EtCpH), at under 10^-10 s⁻¹. On SiOCH part of that reaction's way has no calculated top, so the rate may be too high. Its calculated uptake is at least tenfold faster on oxidised Ru by all 3 methods."}}, "run_times": {"about": "Measured hours of all the calculations that this pair draws on, most of which other records share. A card is a GPU.", "programs": ["dft", "dft", "PET-MAD-S 1.6.0", "PET-OMat-S 1.0.0", "dft-python", "dft-python", "simple-dftd3 1.7"], "r²SCAN+rVV10": {"core_hours": 7159.07, "card_hours": 9.17}, "rev-vdW-DF2": {"core_hours": 577.26}, "optB88-vdW": {"core_hours": 721.27}, "HSE06-D3(BJ)": {"core_hours": 0.17, "card_hours": 0.06}, "ωB97M-V": {"core_hours": 0.43, "card_hours": 0.14}, "searches, and other runs": {"core_hours": 2628.64, "card_hours": 0.23}}}